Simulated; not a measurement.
{"formula": "P2TeO6F2", "space_group": "P-3", "property": "refractive index and optical absorption", "method": {"name": "r²SCAN+rVV10 by independent particles, moved to HSE06's gap, without excitons, local fields, phonons or spin–orbit coupling", "program": "dft", "known_error": "In our tests on 54 crystals with direct gaps over 1.2 eV, it missed the refractive index measured below the gap by 3% on average, while Abbe numbers were about a quarter too high, and absorption near the edge was often only half the measured."}, "notes": ["Local fields would lower the index and the absorption most for light polarised perpendicular to its layers. In our tests on four layered semiconductors, that index less the one within the layers was 0.2 to 0.6 too high, so a large birefringence may be half the real one, and a small one many times too small or of the wrong sign. If p, d or f levels of Te form a band edge, spin–orbit coupling mixes them, which can shrink the spread between polarisations.", "The remaining notes are on the crystal's structure and ground state.", "The gap in r²SCAN+rVV10 is typically 20 to 30% too narrow, by our tests.", "With spin–orbit coupling a gap in r²SCAN+rVV10 is usually too narrow, so it needn't be nearer the real one than the gap without."], "caution": "Some of these results are doubtful; see the notes after them.", "values": {"refractive_index_at_long_wavelengths": 1.77, "electronic_permittivity": 3.12, "refractive_index_at_589_nm": 1.81, "refractive_index_at_589_nm_by_polarisation": {"across c": 1.83, "along c": 1.76}, "birefringence_at_long_wavelengths": 0.06, "birefringence_at_589_nm": 0.067, "abbe_number": 27, "onset_of_direct_absorption_at_1_per_μm_eV": 5.08, "onset_above_band_gap_eV": 0.02, "onset_of_direct_absorption_at_10_per_μm_eV": 5.28, "direct_absorption_at_589_nm_per_μm": 0, "efficiency_of_an_ideal_solar_cell_0.5_μm_thick_by_direct_absorption_percent": 0.0}, "structure": {"cell": {"a": 5.115, "c": 6.821}, "sites": [["P", "2d", "1/3", "2/3", 0.2451], ["Te", "1a", 0, 0, 0], ["O", "6g", 0.0611, 0.3679, 0.1848], ["F", "2d", "1/3", "2/3", 0.4712]], "relaxed_in": "r²SCAN+rVV10", "starting_structure": "a calculated one from the Alexandria database"}, "ground_state": {"method": "r²SCAN+rVV10", "program": "dft", "energy_above_hull_meV_per_atom": 24, "magnetic_order": "none"}, "notes_on_the_results": {"notes": ["Every transition is moved up by 0.82 eV, which makes the least direct gap 5.07 eV, as in HSE06. That is also its band gap.", "The transition across r²SCAN+rVV10's least direct gap, at A, is allowed: its Kane energy 2|p|²/m is 1.28 eV, as a mean over polarisations (0.00 across c and 3.8 along c).", "Some polarisation reaches 1 per μm at 5.07 eV, and at 5.23 eV all of them do, a spread of 0.17 eV. By axis, it is first reached at 5.23 eV across c and 5.07 eV along c.", "Up to 12 eV, the mean ε₂, smoothed, has peaks of 7.1 at 5.5 eV, 4.6 at 7.5 eV, 3.8 at 8.6 eV and 1.8 at 10.1 eV.", "Spin–orbit coupling, which is left out, narrows the least direct gap by 0.40 eV, and may move the onsets by as much.", "The onsets share the error of HSE06's gap. In our tests on crystals other than halides to which it gave 4 to 6 eV, HSE06 missed 14 measured band gaps by 0.4 eV on average, nearly always too narrow, and 28 edges of absorption by as much, either way."]}, "run_times": {"this_property": ["HSE06 single point with band energies (11 atoms, 36 k-points, bands at 3 k-points): 9 s on 16 vCPUs (AMD EPYC).", "r²SCAN+rVV10 single point with independent-particle optics, 2 runs (11 atoms, 150 k-points): 12 s (1 k-point for the optics, 20 empty bands) and 14 min (34 empty bands) on 4 vCPUs (AMD EPYC).", "Together these used 61 vCPU-minutes."]}}